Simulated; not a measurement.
{"formula": "CsAgUSe3", "space_group": "Cmcm", "property": "magnetic ground state among collinear orders", "method": {"name": "r²SCAN+rVV10", "program": "dft", "known_error": "On compounds of Ce, Yb and the actinides in our tests, it told rightly whether a magnet has a net moment or is an antiferromagnet in 29 of 41, and gave moments to 30 of 43 that have no magnetic order."}, "notes": ["The moments are spins alone, and a site's is that within a sphere whose radius is about 0.4 of its atom's shortest bond.", "A label such as Se1 counts that element's sites, in the structure's order.", "The values with spin–orbit coupling rest on a further run, with no atom moved and the spins started along c. All the others leave it out.", "A partly filled 5f shell has several states in r²SCAN, and a calculation can end in one that is up to 0.1 eV per atom above the lowest, with another gap and another ranking of the magnetic orders.", "The moments on uranium are the spins alone, without the orbital moment, which opposes the spin and is usually as large or larger. The real moments on uranium, and their order, may be quite different, or they may vanish.", "r²SCAN puts the filled 5f levels of uranium too high and the empty ones too low, so the real gap may be much wider than r²SCAN's.", "The ground state's two gaps alone don't show whether spin–orbit coupling has inverted the bands.", "With spin–orbit coupling a gap in r²SCAN+rVV10 is usually too narrow, unless the bands are inverted, so it needn't be nearer the real one than the gap without."], "caution": "Some of these results are doubtful; see the notes after them.", "values": {"magnetic_order": "ferromagnetic", "kind_of_order_is_decided_in_this_method": false, "net_moment_μB_per_formula_unit": 2.0, "magnetisation_T": 0.13, "site_moments_μB": {"U": 2.0, "Se1": -0.05, "Se2": -0.05}, "with_spin_orbit": {"sizes_of_spin_moments_μB": {"U": 1.89}, "net_spin_moment_μB_per_formula_unit": 1.91}, "without_it_on_the_same_k_points": {"sizes_of_spin_moments_μB": {"U": 2.0}, "net_spin_moment_μB_per_formula_unit": 2.0}, "list_of_orders": [{"order": "spins opposed in none of the U–U pairs at 4.27 Å, all at 5.44 Å and all at 8.06 Å", "energy_meV_per_magnetic_atom": -33}, {"order": "spins opposed in all of the U–U pairs at 4.27 Å, none at 5.44 Å and half at 8.06 Å", "energy_meV_per_magnetic_atom": -27}, {"order": "spins opposed in none of the U–U pairs at 4.27 Å, half at 5.44 Å and all at 8.06 Å", "energy_meV_per_magnetic_atom": -25}, {"order": "spins opposed in none of the U–U pairs at 4.27 Å, half at 5.44 Å and none at 8.06 Å", "energy_meV_per_magnetic_atom": -25}, {"order": "parallel spins", "energy_meV_per_magnetic_atom": 0}]}, "structure": {"cell": {"a": 4.271, "b": 15.541, "c": 10.872}, "sites": [["Cs", "4c", 0, 0.2546, 0.25], ["Ag", "4c", 0, 0.5423, 0.25], ["U", "4a", 0, 0, 0], ["Se", "4c", 0, 0.9407, 0.25], ["Se", "8f", 0, 0.3795, 0.5392]], "relaxed_in": "r²SCAN+rVV10", "starting_structure": "a measured one from the Crystallography Open Database"}, "ground_state": {"method": "r²SCAN+rVV10", "program": "dft", "energy_above_hull_meV_per_atom": 0}, "notes_on_the_results": {"notes": ["By their coarse meshes of k-points, the list's energies can be several meV off.", "The magnetic order is undecided, since the states that were compared may fill their orbitals differently. The values are for the one that ends lowest. The pairs that Se bridges at over 140° are U–Se–U at 5.44 Å (143°).", "This is the lowest state found from ten collinear starts. The list's distances and energies, per U, are from rougher runs with fewer k-points, on the structure relaxed from parallel spins. With the two compared states relaxed and with the full k-points, the best other state lies 24 meV per U higher. The list leaves out further states, from −14.5 up. In the list, the state at −33 is a metal.", "The rougher runs and the final ones disagree by far more than their k-points explain, so they probably reached different fillings of the orbitals. So the differences from parallel spins in the list aren't couplings of the spins, and the order is in doubt."]}}